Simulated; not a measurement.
{"formula": "Ca(OH)2", "space_group": "P-3m1", "property": "the thermal expansion, the Grüneisen parameter, and the volume and bulk modulus when warm", "method": {"name": "quasi-harmonic phonons, starting from the crystal as relaxed in r²SCAN+rVV10", "program": "The DFT code; the learned potential PET-OMAD; the learned potential PET-MAD; the learned potential PET-OMat", "settings": {"functional": "r2SCAN", "axes": true}, "run_in": "r²SCAN+rVV10", "in_general": "Phonons at a few wavevectors are calculated with the crystal pulled and pushed, after relaxing it in the chosen functional. Grüneisen's relation gives the expansion, at the volume of 0 K. Further anharmonicity and magnetic disorder are left out. For 50 simple crystals at 300 K, PBEsol and r²SCAN were typically 5–10% off measurement, and one time in ten a quarter off (Adachi, 2009; Corruccini and Gniewek, 1961; others). The DFT code gives the forces and stresses. Our own scripts take the compliance and the phonons by finite differences, and sum over the modes. Learned potentials, on structures that they relaxed, usually guide the choice of wavevectors and swelling."}, "structure": {"cell": {"a": 3.568, "c": 4.762}, "sites": [["Ca", "1a", 0, 0, 0], ["O", "2d", "1/3", "2/3", 0.2402], ["H", "2d", "1/3", "2/3", 0.4426]], "relaxed_in": "r²SCAN+rVV10", "starting_structure": "a measured one from the Crystallography Open Database"}, "values": {"mean_linear_thermal_expansion_at_300_K_by_r²SCAN+rVV10_in_10⁻⁶/K": null, "mean_linear_thermal_expansion_from_300_to_1000_K_by_r²SCAN+rVV10_in_10⁻⁶/K": null, "mean_Grüneisen_parameter_at_300_K_by_r²SCAN+rVV10": null, "thermal_pressure_coefficient_at_300_K_by_r²SCAN+rVV10_in_MPa/K": null, "Reuss_bulk_modulus_at_300_K_by_r²SCAN+rVV10_in_GPa": null, "heat_capacity_at_constant_pressure_at_300_K_by_r²SCAN+rVV10_in_J/(K·mol_of_atoms)": null, "volume_at_300_K_with_vibrations_by_r²SCAN+rVV10_in_Å³_per_atom": null, "mean_linear_thermal_expansion_at_300_K_in_the_full_quasi-harmonic_approximation_by_r²SCAN+rVV10_in_10⁻⁶/K": null, "share_of_the_positive_part_of_the_expansion_at_300_K_that_modes_with_a_negative_Grüneisen_parameter_cancel_by_r²SCAN+rVV10_in_%": null, "thermal_expansion_along_a_at_300_K_by_r²SCAN+rVV10_in_10⁻⁶/K": null, "thermal_expansion_along_b_at_300_K_by_r²SCAN+rVV10_in_10⁻⁶/K": null, "thermal_expansion_along_c_at_300_K_by_r²SCAN+rVV10_in_10⁻⁶/K": null, "lowest_thermal_expansion_in_any_direction_at_300_K_by_r²SCAN+rVV10_in_10⁻⁶/K": null, "highest_thermal_expansion_in_any_direction_at_300_K_by_r²SCAN+rVV10_in_10⁻⁶/K": null}, "notes_on_the_results": {"notes": ["Thermal expansion, quasi-harmonic to first order, in the DFT code with r²SCAN+rVV10. The expansion isn't settled, since at the volume that the crystal has at rest there is an imaginary mode of 30i cm⁻¹ at K, which has 55% of its kinetic energy on H. The energy's curvature along it is −0.006 eV/Å², which here the atoms' finite shifts or the k-points could feign, so whether the crystal is unstable isn't known."]}, "run_times": {"this_calculation": ["The learned potential PET-OMAD, relaxation, and quasi-harmonic phonons in supercells (5-atom unit cell): 73 s on 4 vCPUs (AMD EPYC).", "The learned potential PET-MAD, relaxation, and quasi-harmonic phonons in supercells (5-atom unit cell): 89 s on 4 vCPUs (AMD EPYC).", "The learned potential PET-OMat, relaxation, and quasi-harmonic phonons in supercells (5-atom unit cell): 76 s on 4 vCPUs (AMD EPYC).", "The learned potential PET-MAD, search for soft phonons and shears in small supercells, with nothing relaxed (5-atom unit cell, 19 irreducible q-points): 63 s on 4 vCPUs (AMD EPYC).", "The learned potential PET-OMat, search for soft phonons and shears in small supercells, with nothing relaxed (5-atom unit cell, 19 irreducible q-points): 59 s on 4 vCPUs (AMD EPYC).", "r²SCAN+rVV10 single point, 36 runs: from 3 s (15 atoms, 324 k-points) to 1.8 min (30 atoms, 32 k-points) on 16 vCPUs, summing to 21 min.", "r²SCAN+rVV10 single point, 114 runs: from 3 s (5 atoms, 864 k-points) to 61 s (15 atoms, 64 k-points) on 4 vCPUs (AMD EPYC), summing to 67 min.", "Together these used 10 vCPU-hours."]}}